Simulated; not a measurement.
{"series": "on amorphous SiO₂ with 4.1 OH per nm²: first Ta(NtBu)L₃ binds at O–H and loses L as HL; and in this step the grafted group loses L as HL to another O–H", "what_changes": "the ligand L", "about": "These values are gathered from the members' own records, and the series may have further members that aren't given here. A pair of members is compared in the methods that have both. The methods disagree on it if two put it in opposite orders, each by more than any stated margin, and it's otherwise too close to tell if one is within that margin. Signs are counted likewise. A percentage is null where the mean size is within the margin. Agreement between methods doesn't show that they're right.", "quantities": [{"quantity": "the barrier from the lowest earlier minimum on the surface to the saddle, in eV", "methods_and_checks": ["Plane-wave PAW DFT on slabs in VASP 6.6.1, with no zero-point terms. A learned potential proposed the structures, r²SCAN+rVV10 converged them, and any other method is a single point on those. This sort of step missed our check against measurements. Against 4 measured apparent activation energies, of silanes with silica's OH and of water with Al–CH₃, with zero-point terms added, r²SCAN+rVV10 was off by 0.27 eV on average (31% of their mean size), and too low in 2. On the same structures the error was 0.26 eV (30%) in HSE06-D3(BJ), 0.28 eV (33%) in rev-vdW-DF2, 0.48 eV (56%) in RPBE. Of 5 differences over 0.3 eV between those cases, r²SCAN+rVV10 had the right sign in 3, and was off by 0.45 eV (55%) on average. One reference was measured in supercritical CO₂, and one is our slope through two measured rates. No barrier of a metal precursor, or on a nitride, was checked. As a rough test of energies, one molecule's ligand exchanges in r²SCAN+rVV10 released this share of a whole cycle's measured heat, which includes the film's condensation: 72% for Al₂O₃. These checks, and any counts of repeated searches, are from calculations in our DFT code, another code. On our DFT code's structures for 81 cases, VASP's barriers and energies differed from that code's by a mean 0.016 eV in r²SCAN+rVV10 (1.4% of their mean size), by 0.009 eV or less in HSE06-D3(BJ) and RPBE (under 1%), and by 0.031 eV in rev-vdW-DF2 (3%). In the 38 quickest of 64 cases that were repeated whole, r²SCAN+rVV10's values differed by a median 0.013 eV (1%). But three of those searches ended with another path or site, and had values up to fourfold, or 1.5 eV, apart. RPBE has no dispersion term, so can put a state that dispersion binds, as it does a large adsorbed molecule, far too high. The methods' agreement is therefore also counted without it."], "members": [{"member": "NEtMe", "note": "Its own record lists a doubt. Its step draws two distant sites together, and its energies may be far lower at a closer pair. Its first exchange was kept to paired silanols, and so may be at another site than that exchange's own record has. It lies at whichever site of one amorphous patch its own search chose, so a difference from another member can be that of their sites.", "r²SCAN+rVV10": 0.39, "HSE06-D3(BJ)": 0.42, "rev-vdW-DF2": 0.34, "RPBE": 0.32}, {"member": "NMe₂", "note": "Its own record lists a doubt. Its step draws two distant sites together, and its energies may be far lower at a closer pair. Its first exchange was kept to paired silanols, and so may be at another site than that exchange's own record has. It lies at whichever site of one amorphous patch its own search chose, so a difference from another member can be that of their sites.", "r²SCAN+rVV10": 0.41, "HSE06-D3(BJ)": 0.46, "rev-vdW-DF2": 0.36, "RPBE": 0.25}], "agreement": {"margin": 0.03, "all methods but RPBE": {"on_each_member's_sign": {"agree": 2, "disagree": 0}, "on_each_pair's_order": {"agree": 0, "disagree": 0, "too_close_to_tell": 1}}, "all methods": {"on_each_member's_sign": {"agree": 2, "disagree": 0}, "on_each_pair's_order": {"agree": 0, "disagree": 1}}, "HSE06-D3(BJ) against r²SCAN+rVV10": {"on_each_member's_sign": {"agree": 2, "disagree": 0}, "on_each_pair's_order": {"agree": 0, "disagree": 0, "too_close_to_tell": 1}, "mean_difference": 0.04, "mean_absolute_difference_as_percent_of_the_mean_size": 10.0, "mean_absolute_difference_in_changes_between_members_as_percent_of_their_mean_size": null}, "rev-vdW-DF2 against r²SCAN+rVV10": {"on_each_member's_sign": {"agree": 2, "disagree": 0}, "on_each_pair's_order": {"agree": 0, "disagree": 0, "too_close_to_tell": 1}, "mean_difference": -0.05, "mean_absolute_difference_as_percent_of_the_mean_size": 12.5, "mean_absolute_difference_in_changes_between_members_as_percent_of_their_mean_size": null}, "RPBE against r²SCAN+rVV10": {"on_each_member's_sign": {"agree": 2, "disagree": 0}, "on_each_pair's_order": {"agree": 0, "disagree": 0, "too_close_to_tell": 1}, "mean_difference": -0.115, "mean_absolute_difference_as_percent_of_the_mean_size": 28.8, "mean_absolute_difference_in_changes_between_members_as_percent_of_their_mean_size": null}}}, {"quantity": "the largest rise on the whole way from the reactants to the products, any desorption included, in eV", "methods_and_checks": ["Plane-wave PAW DFT on slabs in VASP 6.6.1, with no zero-point terms. A learned potential proposed the structures, r²SCAN+rVV10 converged them, and any other method is a single point on those. This sort of step missed our check against measurements. Against 4 measured apparent activation energies, of silanes with silica's OH and of water with Al–CH₃, with zero-point terms added, r²SCAN+rVV10 was off by 0.27 eV on average (31% of their mean size), and too low in 2. On the same structures the error was 0.26 eV (30%) in HSE06-D3(BJ), 0.28 eV (33%) in rev-vdW-DF2, 0.48 eV (56%) in RPBE. Of 5 differences over 0.3 eV between those cases, r²SCAN+rVV10 had the right sign in 3, and was off by 0.45 eV (55%) on average. One reference was measured in supercritical CO₂, and one is our slope through two measured rates. No barrier of a metal precursor, or on a nitride, was checked. As a rough test of energies, one molecule's ligand exchanges in r²SCAN+rVV10 released this share of a whole cycle's measured heat, which includes the film's condensation: 72% for Al₂O₃. These checks, and any counts of repeated searches, are from calculations in our DFT code, another code. On our DFT code's structures for 81 cases, VASP's barriers and energies differed from that code's by a mean 0.016 eV in r²SCAN+rVV10 (1.4% of their mean size), by 0.009 eV or less in HSE06-D3(BJ) and RPBE (under 1%), and by 0.031 eV in rev-vdW-DF2 (3%). In the 38 quickest of 64 cases that were repeated whole, r²SCAN+rVV10's values differed by a median 0.013 eV (1%). But three of those searches ended with another path or site, and had values up to fourfold, or 1.5 eV, apart. RPBE has no dispersion term, so can put a state that dispersion binds, as it does a large adsorbed molecule, far too high. The methods' agreement is therefore also counted without it."], "members": [{"member": "NEtMe", "note": "Its own record lists a doubt. Its step draws two distant sites together, and its energies may be far lower at a closer pair. Its first exchange was kept to paired silanols, and so may be at another site than that exchange's own record has. It lies at whichever site of one amorphous patch its own search chose, so a difference from another member can be that of their sites.", "r²SCAN+rVV10": 0.85, "HSE06-D3(BJ)": 0.76, "rev-vdW-DF2": 0.84, "RPBE": 0.32}, {"member": "NMe₂", "note": "Its own record lists a doubt. Its step draws two distant sites together, and its energies may be far lower at a closer pair. Its first exchange was kept to paired silanols, and so may be at another site than that exchange's own record has. It lies at whichever site of one amorphous patch its own search chose, so a difference from another member can be that of their sites.", "r²SCAN+rVV10": 0.8, "HSE06-D3(BJ)": 0.71, "rev-vdW-DF2": 0.79, "RPBE": 0.25}], "agreement": {"margin": 0.03, "all methods but RPBE": {"on_each_member's_sign": {"agree": 2, "disagree": 0}, "on_each_pair's_order": {"agree": 1, "disagree": 0}}, "all methods": {"on_each_member's_sign": {"agree": 2, "disagree": 0}, "on_each_pair's_order": {"agree": 1, "disagree": 0}}, "HSE06-D3(BJ) against r²SCAN+rVV10": {"on_each_member's_sign": {"agree": 2, "disagree": 0}, "on_each_pair's_order": {"agree": 1, "disagree": 0}, "mean_difference": -0.09, "mean_absolute_difference_as_percent_of_the_mean_size": 10.9, "mean_absolute_difference_in_changes_between_members_as_percent_of_their_mean_size": 0.0}, "rev-vdW-DF2 against r²SCAN+rVV10": {"on_each_member's_sign": {"agree": 2, "disagree": 0}, "on_each_pair's_order": {"agree": 1, "disagree": 0}, "mean_difference": -0.01, "mean_absolute_difference_as_percent_of_the_mean_size": 1.2, "mean_absolute_difference_in_changes_between_members_as_percent_of_their_mean_size": 0.0}, "RPBE against r²SCAN+rVV10": {"on_each_member's_sign": {"agree": 2, "disagree": 0}, "on_each_pair's_order": {"agree": 1, "disagree": 0}, "mean_difference": -0.54, "mean_absolute_difference_as_percent_of_the_mean_size": 65.5, "mean_absolute_difference_in_changes_between_members_as_percent_of_their_mean_size": 40.0}}}, {"quantity": "the reaction energy, in eV", "methods_and_checks": ["Plane-wave PAW DFT on slabs in VASP 6.6.1, with no zero-point terms. A learned potential proposed the structures, r²SCAN+rVV10 converged them, and any other method is a single point on those. This sort of step missed our check against measurements. Against 4 measured apparent activation energies, of silanes with silica's OH and of water with Al–CH₃, with zero-point terms added, r²SCAN+rVV10 was off by 0.27 eV on average (31% of their mean size), and too low in 2. On the same structures the error was 0.26 eV (30%) in HSE06-D3(BJ), 0.28 eV (33%) in rev-vdW-DF2, 0.48 eV (56%) in RPBE. Of 5 differences over 0.3 eV between those cases, r²SCAN+rVV10 had the right sign in 3, and was off by 0.45 eV (55%) on average. One reference was measured in supercritical CO₂, and one is our slope through two measured rates. No barrier of a metal precursor, or on a nitride, was checked. As a rough test of energies, one molecule's ligand exchanges in r²SCAN+rVV10 released this share of a whole cycle's measured heat, which includes the film's condensation: 72% for Al₂O₃. These checks, and any counts of repeated searches, are from calculations in our DFT code, another code. On our DFT code's structures for 81 cases, VASP's barriers and energies differed from that code's by a mean 0.016 eV in r²SCAN+rVV10 (1.4% of their mean size), by 0.009 eV or less in HSE06-D3(BJ) and RPBE (under 1%), and by 0.031 eV in rev-vdW-DF2 (3%). In the 38 quickest of 64 cases that were repeated whole, r²SCAN+rVV10's values differed by a median 0.013 eV (1%). But three of those searches ended with another path or site, and had values up to fourfold, or 1.5 eV, apart. RPBE has no dispersion term, so can put a state that dispersion binds, as it does a large adsorbed molecule, far too high. The methods' agreement is therefore also counted without it."], "members": [{"member": "NEtMe", "note": "Its own record lists a doubt. Its step draws two distant sites together, and its energies may be far lower at a closer pair. Its first exchange was kept to paired silanols, and so may be at another site than that exchange's own record has. It lies at whichever site of one amorphous patch its own search chose, so a difference from another member can be that of their sites.", "r²SCAN+rVV10": 0.24, "HSE06-D3(BJ)": 0.23, "rev-vdW-DF2": 0.18, "RPBE": -0.76}, {"member": "NMe₂", "note": "Its own record lists a doubt. Its step draws two distant sites together, and its energies may be far lower at a closer pair. In RPBE another of its products lies lower. Its first exchange was kept to paired silanols, and so may be at another site than that exchange's own record has. It lies at whichever site of one amorphous patch its own search chose, so a difference from another member can be that of their sites.", "r²SCAN+rVV10": 0.29, "HSE06-D3(BJ)": 0.29, "rev-vdW-DF2": 0.27, "RPBE": -0.25}], "agreement": {"margin": 0.03, "all methods but RPBE": {"on_each_member's_sign": {"agree": 2, "disagree": 0}, "on_each_pair's_order": {"agree": 1, "disagree": 0}}, "all methods": {"on_each_member's_sign": {"agree": 0, "disagree": 2}, "on_each_pair's_order": {"agree": 1, "disagree": 0}}, "HSE06-D3(BJ) against r²SCAN+rVV10": {"on_each_member's_sign": {"agree": 2, "disagree": 0}, "on_each_pair's_order": {"agree": 1, "disagree": 0}, "mean_difference": -0.005, "mean_absolute_difference_as_percent_of_the_mean_size": 1.9, "mean_absolute_difference_in_changes_between_members_as_percent_of_their_mean_size": 20.0}, "rev-vdW-DF2 against r²SCAN+rVV10": {"on_each_member's_sign": {"agree": 2, "disagree": 0}, "on_each_pair's_order": {"agree": 1, "disagree": 0}, "mean_difference": -0.04, "mean_absolute_difference_as_percent_of_the_mean_size": 15.1, "mean_absolute_difference_in_changes_between_members_as_percent_of_their_mean_size": 80.0}, "RPBE against r²SCAN+rVV10": {"on_each_member's_sign": {"agree": 0, "disagree": 2}, "on_each_pair's_order": {"agree": 1, "disagree": 0}, "mean_difference": -0.77, "mean_absolute_difference_as_percent_of_the_mean_size": 290.6, "mean_absolute_difference_in_changes_between_members_as_percent_of_their_mean_size": 920.0}}}]}